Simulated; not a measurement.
{"formula": "BiMnO3", "space_group": "Pnma", "property": "lattice thermal conductivity", "of": {"temperature_K": 300}, "method": {"name": "the phonons' Boltzmann equation with three-phonon, four-phonon and isotope scattering but none by spins, and wave-like tunnelling between branches, on forces from r²SCAN+U", "program": "The DFT code, phono3py 4.13 and FourPhonon 1.3, with our own scripts for the force constants", "known_error": "In our test of r²SCAN near 300 K on 7 crystals with such strongly damped phonons, it was typically a factor of 1.4 from the measured value, and mostly too low. None of those was a metal or a magnet, or held hydrogen."}, "notes": ["The crystal is taken as perfectly ordered, and any mixing of its elements on one kind of site, as in a solid solution, would usually lower the conductivity, and greatly if their masses differ widely.", "The conductivity is a mean over directions, for the perfect lattice as it is at 0 K, whether or not that survives to this temperature.", "The force constants were fitted to the forces in 70 randomly displaced supercells, with Born charges found by perturbation theory with PBEsol+U, on the crystal as relaxed in that, with a U of 3.9 eV on Mn.", "The forces are those of the ferromagnetic state that was calculated, at 0 K. Heat that the spins carry is left out, and so is their scattering of phonons. That scattering would lower the lattice's part, above all where the spins are disordered. In our test at 300 K, MnF₂, MnO and MnTe, and NiO and Fe₂O₃ with a U, came out at 0.7 to 1.4 times their measured conductivities, but Cr₂O₃ at 3.4 times.", "The strongest bonds set the cubic forces' share, which says little of a loosely held atom.", "The carriers' medians are weighted by the heat that each mode carries, and that of the free path needn't be the product of the other two. These medians follow whichever modes still carry the heat, so more scattering can raise them.", "Branches are counted from the lowest at each wavevector.", "The phonons' mesh has 315 wavevectors, and a listed mode's share of the heat is that of all its equivalent wavevectors together. The modes nearest Γ also stand for the longer waves that the mesh misses, so their shares, and those of the lowest frequencies, depend on the mesh. The four-phonon rates are sampled at random, so the lifetime and share of a mode that is scattered mostly that way can be far off.", "Tunnelling between branches is in the conductivity, and is left out of the shares of the heat and of the medians.", "The heat capacity and the diffusivity too are the vibrations' alone.", "Wavevectors q are in the reciprocal axes of the conventional cell.", "The vibrations are calculated without spin–orbit coupling, which can shift them with such heavy atoms.", "The remaining notes are on the crystal's structure and ground state.", "In our tests on oxides, the gap in r²SCAN with a U missed measured ones by 0.5 eV on average, and was about as often too wide as too narrow.", "r²SCAN+U can choose the wrong magnetic order, or give one to a crystal that really has none."], "caution": "Some of these results are doubtful; see the notes after them.", "values": {"conductivity_W_per_m_K": 2.1, "conductivity_by_axis_W_per_m_K": {"a": 1.9, "b": 2.6, "c": 1.7}, "isotopically_pure_conductivity_W_per_m_K": 2.1, "conductivity_in_100_nm_grains_W_per_m_K": 1.9, "conductivity_by_axis_within_one_100_nm_grain_W_per_m_K": {"a": 1.7, "b": 2.4, "c": 1.4}, "frequency_below_which_heat_is_carried_in_100_nm_grains_cm-1": {"50%": 84, "90%": 396}, "percent_of_heat_by_the_lowest_three_branches_in_100_nm_grains": 41, "lattice_thermal_diffusivity_mm2_per_s": 0.72, "isochoric_heat_capacity_MJ_per_m3_K": 2.87, "heat_carriers": {"median_free_path_nm": 3.7, "median_speed_km_per_s": 2.2, "median_lifetime_ps": 2.7, "percent_of_heat_capacity_that_carries_half_the_heat": 1.3}, "frequency_below_which_heat_is_carried_cm-1": {"50%": 59, "90%": 369}, "percent_of_heat_by_frequency_cm-1": {"0 to 50": 46, "50 to 100": 16, "100 to 150": 6, "150 to 200": 6, "200 to 250": 6, "250 to 300": 4, "300 to 350": 4, "350 to 400": 3, "400 to 450": 2, "450 to 500": 3, "over 500": 2}, "percent_of_heat_by_branch": {"1": 15, "2": 19, "3": 16, "4": 3, "5": 1, "6": 1, "7 to 60": 45}, "modes_that_carry_the_most_heat": [{"branch": 3, "at": "q = (0, 0, 1/9)", "equivalent_wavevectors": 2, "frequency_cm-1": 32, "speed_km_per_s": 4.6, "lifetime_ps": 18, "percent_of_heat": 4.2}, {"branch": 3, "at": "q = (1/7, 0, 0)", "equivalent_wavevectors": 2, "frequency_cm-1": 41, "speed_km_per_s": 4.5, "lifetime_ps": 11, "percent_of_heat": 3.4}, {"branch": 2, "at": "q = (0, 1/5, 0)", "equivalent_wavevectors": 2, "frequency_cm-1": 29, "speed_km_per_s": 3.0, "lifetime_ps": 20, "percent_of_heat": 3.1}, {"branch": 3, "at": "q = (1/7, 0, 1/9)", "equivalent_wavevectors": 4, "frequency_cm-1": 49, "speed_km_per_s": 4.1, "lifetime_ps": 7.2, "percent_of_heat": 3.1}, {"branch": 3, "at": "q = (0, 1/5, 0)", "equivalent_wavevectors": 2, "frequency_cm-1": 45, "speed_km_per_s": 4.7, "lifetime_ps": 7.7, "percent_of_heat": 2.8}, {"branch": 2, "at": "q = (0, 1/5, 1/9)", "equivalent_wavevectors": 4, "frequency_cm-1": 33, "speed_km_per_s": 2.7, "lifetime_ps": 14, "percent_of_heat": 2.7}, {"branch": 1, "at": "q = (0, 1/5, 0)", "equivalent_wavevectors": 2, "frequency_cm-1": 24, "speed_km_per_s": 2.8, "lifetime_ps": 19, "percent_of_heat": 2.5}, {"branch": 1, "at": "q = (1/7, 0, 1/9)", "equivalent_wavevectors": 4, "frequency_cm-1": 28, "speed_km_per_s": 2.5, "lifetime_ps": 16, "percent_of_heat": 2.4}], "heat_capacity_weighted_anharmonic_linewidth_percent_of_frequency": 5.8, "cubic_forces_at_classical_thermal_displacements_percent_of_harmonic": 16, "four_phonon_percent_of_heat_carrying_phonons_scattering": 21, "tunnelling_percent_of_conductivity": 35}, "structure": {"cell": {"a": 5.671, "b": 7.669, "c": 5.569}, "sites": [["Bi", "4c", 0.0389, 0.25, 0.4972], ["Mn", "4a", 0, 0, 0], ["O", "4c", 0.4715, 0.25, 0.6014], ["O", "8d", 0.2116, 0.5457, 0.6713]], "relaxed_in": "r²SCAN+U (U = 1.7 eV on Mn)", "starting_structure": "a calculated one from the Materials Project"}, "ground_state": {"method": "r²SCAN+U", "program": "dft", "energy_above_hull_meV_per_atom": 32, "magnetic_order": "ferromagnetic"}, "notes_on_the_results": {"notes": ["The conductivity would be 22% higher without four-phonon scattering, and unchanged in the relaxation-time approximation.", "Our own correction for the longest sound waves, which phono3py's mesh samples poorly, gives 10% of the conductivity.", "The grains' walls are taken to scatter every phonon. The conductivity in grains includes 0.72 W/(m K) of tunnelling, which was calculated again with the walls' scattering added to the modes' widths. The values by axis within one grain include tunnelling.", "Tunnelling isn't calculated again for the mean values without four-phonon scattering and with one isotope of each element, but is held at 0.72 W/(m K).", "By the fitted force constants, the lowest optical mode at Γ is 59 cm⁻¹, moving the atoms mostly along b, with 99% of its kinetic energy on Bi; and the lowest mode of the waves that double the cell, at q = (0, 1/2, 1/2), is 38 cm⁻¹, with 87% of its kinetic energy on Bi. Under 40 cm⁻¹ the fit can be off by tens of cm⁻¹, and can hide a weak instability. A mode can be low because its atoms are heavy, so these shares needn't show which atom is held most loosely.", "At 300 K its phonons are strongly damped. Heat then also shifts their frequencies, which is left out, and can change the value by a third or more.", "A separate calculation of its harmonic spectrum, by frozen waves, found no imaginary mode at its own wavevectors.", "The remaining notes are on the crystal's structure and ground state.", "Another structure of this formula, one from the Materials Project in space group C2/c, lies 11 meV per atom below the crystal."]}, "run_times": {"this_property": ["Drawing of randomly displaced supercells: 2 s on 4 vCPUs (AMD EPYC).", "r²SCAN+U single point, 74 runs (spin-polarised): from 59 s (60 atoms, 3×3×3 k-mesh) to 6.2 min (100 atoms, 18 k-points) on 16 vCPUs (AMD EPYC), summing to 2.9 h.", "PBEsol+U single point, 5 runs (20 atoms, spin-polarised): from 8 s (24 k-points, light settings) to 29 s (150 k-points) on 4 vCPUs (AMD EPYC), summing to 71 s.", "PBEsol+U single point (20 atoms, 192 k-points, spin-polarised): 16 s on 16 vCPUs (AMD EPYC).", "PBEsol+U search for the lowest filling of the orbitals, 2 runs (20 atoms, 18 k-points, spin-polarised, light settings): 10 to 11 s each on 4 vCPUs (AMD EPYC).", "PBEsol+U relaxation (20 atoms, 72 k-points, spin-polarised, 7 steps): 16 s on 16 vCPUs (AMD EPYC).", "PBEsol+U single point with band energies, 4 runs (20 atoms, 150 k-points, spin-polarised): from 13 s (bands at 12 k-points) to 27 s (bands at 117 k-points) on 16 vCPUs (AMD EPYC), summing to 74 s.", "PBEsol+U DFPT permittivity and Born charges with their ground state (20 atoms, 150 k-points, further k-points of its own for the field's response, spin-polarised): 3.7 min on 16 vCPUs (AMD EPYC).", "phono3py and FourPhonon, phonon Boltzmann transport with three-phonon scattering and randomly sampled four-phonon processes, after a fit of force constants to given forces (20 atoms, 315 three-phonon q-points): 4.7 min on 16 vCPUs (AMD EPYC).", "Together these used 49 vCPU-hours."]}}